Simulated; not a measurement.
{"formula": "SrAu2Ga2", "space_group": "I4/mmm", "property": "plasma frequency and Fermi velocity", "method": {"name": "r²SCAN", "program": "The DFT code and BoltzTraP2 26.3.1", "known_error": "In our tests on 28 metals, its plasma frequencies missed the measured ones by 13% in the median and were mostly too high, most of all in the magnets Fe and FeSn, at 1.7 and 2.6 times the measured."}, "notes": ["BoltzTraP2 interpolated the bands from 452 irreducible k-points. The sums over the Fermi surface are at 300 K, without spin–orbit coupling. The plasma frequency is Drude's, unscreened. All electrons are taken to have one mean free path λ, which isn't calculated. Correlations that make electrons heavier are left out."], "caution": "The crystal's structure or ground state is in some doubt; see the notes after the results.", "values": {"plasma_frequency_eV": 5.85, "rms_fermi_velocity_1e5_m_per_s": 7.89, "resistivity_times_mean_free_path_1e-16_ohm_m2": 12.0, "lowest_plasma_frequency_eV": 5.77, "highest_plasma_frequency_eV": 5.89, "resistivity_times_mean_free_path_along_best_axis_1e-16_ohm_m2": 11.2, "resistivity_times_mean_free_path_along_worst_axis_1e-16_ohm_m2": 13.9}, "structure": {"cell": {"a": 4.584, "c": 10.256}, "sites": [["Sr", "2a", 0, 0, 0], ["Au", "4d", 0, 0.5, 0.25], ["Ga", "4e", 0, 0, 0.374]], "relaxed_in": "r²SCAN", "starting_structure": "a calculated one from the Open Quantum Materials Database"}, "ground_state": {"method": "r²SCAN", "program": "dft", "energy_above_hull_meV_per_atom": 31, "magnetic_order": "none"}, "notes_on_the_results": {"notes": ["The plasma frequency is 5.89 eV in the ab plane and 5.77 along c, with a root mean square of 5.85. On their own k-mesh, these sums have 0.45 states per eV and atom at the Fermi level.", "The resistivity times λ is 11.2 × 10⁻¹⁶ Ω m² in the ab plane and 13.9 along c, with a harmonic mean of 12.0.", "The remaining notes are on the crystal's structure and ground state.", "The crystal lies 31 meV per atom above another structure of this formula, one from the Materials Project in space group P4/nmm."]}, "run_times": {"this_property": ["r²SCAN single point with band energies, 4 runs (5 atoms, 400 k-points): from 11 s (bands at 180 k-points) to 27 s (bands at 320 k-points) on 4 vCPUs, summing to 74 s.", "r²SCAN single point with band energies (5 atoms, 400 k-points, bands at 452 k-points): 7 s on 16 vCPUs (Intel Xeon).", "BoltzTraP2, band interpolation and Boltzmann transport, 3 runs (5 atoms, 4 bands): from 9 s (180 irreducible k-points) to 11 s (452 irreducible k-points) on 4 vCPUs (Intel Xeon), summing to 30 s.", "Together these used 8.8 vCPU-minutes."]}}